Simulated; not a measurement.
{"formula": "K2AlF5·H2O", "space_group": "Cmcm", "property": "point defect", "of": {"defect": "F vacancy", "site": ["F", "8e", 0.1967, 0, 0]}, "method": {"name": "HSE06 supercell at one k-point, with the atoms held where r²SCAN left them after a search in PBEsol, and corrected for its size", "program": "VASP 6.6.1, with our DFT code for the band gap and the permittivities, and pydefect 0.10.1 for the correction", "known_error": "Seven anion vacancies' levels were 0.5 eV from measured ones on average."}, "notes": ["The remaining notes are on the crystal's structure and ground state.", "The gap in r²SCAN is typically 20 to 30% too narrow, by our tests."], "caution": "Some of these results are doubtful; see the notes after them.", "values": {"host_band_gap_eV": 8.35, "stable_charges": [1, 0, -1], "transition_levels": [{"charges": "+1/0", "above_valence_band_eV": 6.48, "below_conduction_band_eV": 1.87}, {"charges": "0/-1", "above_valence_band_eV": 7.38, "below_conduction_band_eV": 0.98}]}, "structure": {"cell": {"a": 9.045, "b": 7.992, "c": 7.489}, "sites": [["K", "8g", 0.2161, 0.2809, 0.25], ["Al", "4a", 0, 0, 0], ["O", "4c", 0, 0.5315, 0.25], ["H", "8f", 0, 0.3938, 0.6474], ["F", "4c", 0, 0.0016, 0.25], ["F", "8e", 0.1967, 0, 0], ["F", "8f", 0, 0.2238, 0.5]], "relaxed_in": "r²SCAN", "starting_structure": "a measured one from the Crystallography Open Database"}, "ground_state": {"method": "r²SCAN", "program": "our DFT code", "energy_above_hull_meV_per_atom": 0, "magnetic_order": "none"}, "notes_on_the_results": {"notes": ["Charges from +1 to −1 were calculated, in a supercell of 88 atoms whose images lie 11.0 Å apart. There, at one mean-value k-point, away from Γ, VASP relaxed seven defect structures with PBEsol, and then, with r²SCAN, the best at each charge that the defect held. A relaxation stops, often at its first step in the second functional, once it is predicted to gain under 4 meV more in the first or 8 meV in the second, and that gain is counted. One that runs out of steps may have up to 50 meV left. The size correction (after Kumagai and Oba) uses a static permittivity of 5.5 to 6.1 by axis. Of three sites it is on the one that is lowest at a charge of +1, by 0.11 and 0.62 eV in PBEsol. Its other charges were started only there, and on another site its levels may differ.", "VASP then ran HSE06 on three of the defect's structures and on the perfect cell, with the atoms held. Those are the states that were stable in r²SCAN or might become so, and the hybrid hasn't tested any other charge. The valence-band top is the perfect cell's highest level, moved by r²SCAN's step from its k-point to the true top, and the gap of 8.4 eV is HSE06's by our DFT code.", "As the Fermi level rises through the gap, the defect's charge goes from +1 to 0, then −1. (+1/0) lies 6.48 eV above the valence-band top and 1.87 eV below the conduction-band bottom. (0/−1) lies 7.38 eV above the valence-band top and 0.98 eV below the conduction-band bottom.", "Counting from the valence-band top, the study from r²SCAN's energies, in the same gap, has (+1/0) at 6.36 eV; (0/−1) at 7.46 eV.", "At a charge of +1, its nearest Al (at first 1.78 Å away) moves about 0.1 Å outwards. At a charge of 0, with one unpaired electron and 33% of the atoms' spin on one Al, its nearest Al (at first 1.78 Å away) moves about 0.05 Å inwards. At a charge of −1, its nearest Al (at first 1.78 Å away) moves about 0.2 Å inwards.", "HSE06 often makes so wide a gap too narrow, by a few tenths of an eV or, in the widest, by over 2 eV, so levels may lie further from one edge or both than is given, and one just inside the true gap may be missed."]}, "run_times": {"this_property": ["Our DFT code, r²SCAN single point (22 atoms, 36 k-points): 26 s on 4 vCPUs (Intel Xeon).", "Our DFT code, HSE06 single point (22 atoms, 3×3×3 k-mesh): 17 s on 16 vCPUs (AMD EPYC).", "Our DFT code, r²SCAN single point with band energies (22 atoms, 64 k-points, bands at 4 k-points): 22 s on 4 vCPUs (Intel Xeon).", "Our DFT code, r²SCAN DFPT Γ-point phonons, permittivity and Born charges with their ground state (22 atoms, 36 k-points, further k-points of its own for the field's response): 30 s on 16 vCPUs (AMD EPYC).", "pydefect, finite-size charge corrections, 8 runs: 2 to 4 s each on 4 vCPUs, summing to 21 s.", "Its runs, timed or not, include those on the perfect crystal, and the semilocal search for the defect's structures."]}}